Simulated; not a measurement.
{"material": "monolayer HfSe₂ on Ru(0001)", "family": "contacts to monolayer semiconductors", "design": {"channel": "HfSe2", "contact": "Ru", "face": null}, "system": "monolayer HfSe₂ on Ru(0001)", "channel": "HfSe₂", "contact": "Ru", "contact_structure": "hcp", "contact_face": "(0001)", "method": "One unstrained sheet on a slab of the contact, relaxed in r²SCAN+rVV10 by our DFT code, with 0.1 eV of Gaussian smearing, from a structure that the learned potential PET-MAD had chosen and relaxed. The free sheet's HSE06 band edges, with spin–orbit shifts from r²SCAN in VASP, are placed by the electrostatic potential at the sheet's innermost atoms. The values are the cells' weighted mean.", "check_against_measurements": {"summary": "Against published spectra of 18 monolayers on clean conductors (such as those of Bruix et al.), hole barriers were 0.20 eV off (root mean square, and 0.64 at worst), and the change from one channel to another 0.13 eV off, while three monolayer transistors' electron barriers (Xing et al. and Liu et al.) were 0.16 to 0.63 eV under the calculated ones. The change from one contact to another is much less sure: in those spectra it was 0.23 eV off, no better than predicting no change (0.20), and in devices, mostly of thicker flakes that were calculated as one sheet, it was 0.34 eV off against 0.42, a gain that rests on one laboratory's series, with only 5 of 14 large calculated changes measured at half their size or more. One more measured contact gave no result, as its relaxation didn't settle. A later comparison, with one spectrum each of MoSSe, WSSe, PtTe₂, phosphorene, arsenene and PbI₂ (such as that of Sakano et al.), was worse: their hole barriers were 0.38 eV off (0.73 for phosphorene), and a change of channel 0.41 eV, against 0.73 for predicting none. Beyond those, only the dichalcogenides of Mo and W, PtSe₂, InSe and GaSe were compared. The other properties, the metallic compounds and most of the other contacts weren't.", "properties": {"electron barrier": {"bar": "missed, with an error of 0.23 eV in a change of contact in spectra, against 0.20 for predicting no change, though it met the bar in devices and, over all the spectra, for a change of channel", "least_change_taken_as_resolved": "0.45 eV"}, "hole barrier": {"bar": "missed, with an error of 0.23 eV in a change of contact in spectra, against 0.20 for predicting no change, though it met the bar in devices and, over all the spectra, for a change of channel", "least_change_taken_as_resolved": "0.45 eV"}}, "failed": {"a barrier's change between two contacts, against spectra": "an error in a change of 0.23 eV, against a bar of 0.40 and 0.20 for predicting no change, though it beat that against devices"}}, "limits": "This is an ideal, clean and static contact to an undoped sheet, unlike a metal that is evaporated straight onto one. The free sheet's edges are moved rigidly, which leaves out the contact's screening of the gap and the mixing of their states. Barriers read from transistors can be far lower. Only pure Fe, Co and Ni have spin, and no charge density wave is looked for, though a contact's free top layer can relax into one. The sheet can shift one thin slab's work function by up to about 0.3 eV.", "caution": "Some of these results are doubtful; see the notes after them.", "definitions": "The electron barrier is the sheet's conduction edge less the Fermi level, and the hole barrier the Fermi level less its valence edge. The spacing is between the two facing planes of atoms. The work of separation parts the two without letting either relax.", "free_sheet": {"structure": "1T", "lattice_A": [3.754, 3.754], "ionisation_energy_eV": 5.908, "electron_affinity_eV": 4.772}, "values": {"electron_barrier_eV": 0.266, "hole_barrier_eV": 0.87, "work_function_of_slab_underside_eV": 5.068, "vacuum_level_change_on_adding_sheet_eV": -0.206, "rigid_work_of_separation_J_per_m2": 1.391, "spacing_between_outer_planes_A": 2.344}, "cells": [{"contact_thickness": "5 planes", "contact_strains": [0.0218, 0.0218], "area_A2": 85.45, "weight": 0.5, "values": {"electron_barrier_eV": 0.281, "hole_barrier_eV": 0.855, "work_function_of_slab_underside_eV": 5.046, "vacuum_level_change_on_adding_sheet_eV": -0.171, "rigid_work_of_separation_J_per_m2": 1.41, "spacing_between_outer_planes_A": 2.339}, "largest_force_eV_per_A": 0.012, "structure_from_learned_potential": {"cell_A": [[-1.877, 9.754, 0.0], [-7.509, -6.503, 0.0], [0.0, 0.0, 27.874]], "symbols": ["Hf", "Se", "Se", "Hf", "Se", "Se", "Hf", "Se", "Se", "Hf", "Se", "Se", "Hf", "Se", "Se", "Hf", "Se", "Se", "Hf", "Se", "Se", "Ru", "Ru", "Ru", "Ru", "Ru", "Ru", "Ru", "Ru", "Ru", "Ru", "Ru", "Ru", "Ru", "Ru", "Ru", "Ru", "Ru", "Ru", "Ru", "Ru", "Ru", "Ru", "Ru", "Ru", "Ru", "Ru", "Ru", "Ru", "Ru", "Ru", "Ru", "Ru", "Ru", "Ru", "Ru", "Ru", "Ru", "Ru", "Ru", "Ru", "Ru", "Ru", "Ru", "Ru", "Ru", "Ru", "Ru", "Ru", "Ru", "Ru", "Ru", "Ru", "Ru", "Ru", "Ru", "Ru", "Ru", "Ru", "Ru", "Ru", "Ru", "Ru", "Ru", "Ru", "Ru"], "positions_A": [[-11.116, 1.559, 19.293], [-11.217, 3.73, 20.874], [-9.275, 2.785, 17.795], [-13.02, 4.838, 19.214], [-13.004, 6.986, 20.804], [-11.026, 5.911, 17.787], [-9.251, 4.853, 19.527], [-9.238, 7.12, 20.869], [-7.447, 5.859, 17.788], [-11.168, 8.121, 19.285], [-11.093, 10.287, 20.811], [-9.319, 9.175, 17.607], [-5.46, 4.882, 19.285], [-5.527, 7.041, 20.804], [-3.617, 5.939, 17.572], [-7.38, 8.127, 19.208], [-7.368, 10.269, 20.773], [-5.441, 9.136, 17.612], [-9.225, 11.353, 19.223], [-9.168, 13.47, 20.874], [-7.356, 12.508, 17.613], [0.011, -0.025, 15.351], [-1.18, 2.508, 15.349], [-2.756, 0.243, 15.332], [-4.338, -1.978, 15.338], [-5.9, -4.23, 15.35], [-2.314, 4.998, 15.332], [-3.912, 2.732, 15.339], [-5.484, 0.499, 15.293], [-7.07, -1.737, 15.333], [-3.458, 7.498, 15.333], [-5.052, 5.259, 15.333], [-6.628, 2.992, 15.333], [-8.205, 0.745, 15.339], [-1.444, -0.667, 13.307], [-2.599, 1.834, 13.307], [-4.188, -0.417, 13.307], [-5.776, -2.668, 13.307], [-7.364, -4.919, 13.307], [-3.754, 4.335, 13.307], [-5.343, 2.084, 13.307], [-6.931, -0.167, 13.307], [-1.011, 4.085, 13.307], [-4.91, 6.836, 13.307], [-6.498, 4.585, 13.307], [-8.086, 2.334, 13.307], [-2.166, 6.586, 13.307], [0.0, 0.0, 11.168], [-1.155, 2.501, 11.168], [-2.744, 0.25, 11.168], [-4.332, -2.001, 11.168], [-5.92, -4.252, 11.168], [-2.31, 5.002, 11.168], [-3.899, 2.751, 11.168], [-5.487, 0.5, 11.168], [-7.076, -1.751, 11.168], [-3.466, 7.503, 11.168], [-5.054, 5.252, 11.168], [-6.642, 3.001, 11.168], [-8.231, 0.75, 11.168], [-1.444, -0.667, 9.034], [-2.599, 1.834, 9.034], [-4.188, -0.417, 9.034], [-5.776, -2.668, 9.034], [-7.364, -4.919, 9.034], [-3.754, 4.335, 9.034], [-5.343, 2.084, 9.034], [-6.931, -0.167, 9.034], [-1.011, 4.085, 9.034], [-4.91, 6.836, 9.034], [-6.498, 4.585, 9.034], [-8.086, 2.334, 9.034], [-2.166, 6.586, 9.034], [0.0, 0.0, 7.0], [-1.155, 2.501, 7.0], [-2.744, 0.25, 7.0], [-4.332, -2.001, 7.0], [-5.92, -4.252, 7.0], [-2.31, 5.002, 7.0], [-3.899, 2.751, 7.0], [-5.487, 0.5, 7.0], [-7.076, -1.751, 7.0], [-3.466, 7.503, 7.0], [-5.054, 5.252, 7.0], [-6.642, 3.001, 7.0], [-8.231, 0.75, 7.0]]}, "structure_after_dft": {"cell_A": [[-1.877, 9.754, 0.0], [-7.509, -6.503, 0.0], [0.0, 0.0, 27.874]], "symbols": ["Hf", "Se", "Se", "Hf", "Se", "Se", "Hf", "Se", "Se", "Hf", "Se", "Se", "Hf", "Se", "Se", "Hf", "Se", "Se", "Hf", "Se", "Se", "Ru", "Ru", "Ru", "Ru", "Ru", "Ru", "Ru", "Ru", "Ru", "Ru", "Ru", "Ru", "Ru", "Ru", "Ru", "Ru", "Ru", "Ru", "Ru", "Ru", "Ru", "Ru", "Ru", "Ru", "Ru", "Ru", "Ru", "Ru", "Ru", "Ru", "Ru", "Ru", "Ru", "Ru", "Ru", "Ru", "Ru", "Ru", "Ru", "Ru", "Ru", "Ru", "Ru", "Ru", "Ru", "Ru", "Ru", "Ru", "Ru", "Ru", "Ru", "Ru", "Ru", "Ru", "Ru", "Ru", "Ru", "Ru", "Ru", "Ru", "Ru", "Ru", "Ru", "Ru", "Ru"], "positions_A": [[-11.102, 1.558, 19.286], [-11.217, 3.73, 20.833], [-9.288, 2.782, 17.759], [-13.012, 4.816, 19.157], [-13.011, 6.952, 20.768], [-11.018, 5.915, 17.756], [-9.248, 4.848, 19.485], [-9.228, 7.113, 20.83], [-7.437, 5.842, 17.756], [-11.168, 8.097, 19.285], [-11.065, 10.289, 20.768], [-9.354, 9.163, 17.569], [-5.473, 4.885, 19.286], [-5.545, 7.056, 20.766], [-3.615, 5.93, 17.558], [-7.394, 8.123, 19.149], [-7.371, 10.264, 20.711], [-5.421, 9.104, 17.572], [-9.215, 11.358, 19.156], [-9.174, 13.454, 20.832], [-7.335, 12.534, 17.573], [0.009, -0.016, 15.316], [-1.174, 2.502, 15.316], [-2.772, 0.249, 15.307], [-4.349, -1.961, 15.315], [-5.911, -4.235, 15.315], [-2.316, 5.002, 15.315], [-3.926, 2.718, 15.315], [-5.487, 0.5, 15.273], [-7.062, -1.725, 15.308], [-3.462, 7.499, 15.315], [-5.052, 5.258, 15.315], [-6.628, 2.978, 15.308], [-8.189, 0.744, 15.314], [-1.444, -0.667, 13.296], [-2.599, 1.834, 13.296], [-4.188, -0.417, 13.296], [-5.776, -2.668, 13.296], [-7.364, -4.919, 13.296], [-3.754, 4.335, 13.296], [-5.343, 2.084, 13.296], [-6.931, -0.167, 13.296], [-1.011, 4.085, 13.296], [-4.91, 6.836, 13.296], [-6.498, 4.585, 13.296], [-8.086, 2.334, 13.296], [-2.166, 6.586, 13.296], [0.0, 0.0, 11.172], [-1.155, 2.501, 11.172], [-2.744, 0.25, 11.172], [-4.332, -2.001, 11.172], [-5.92, -4.252, 11.172], [-2.31, 5.002, 11.172], [-3.899, 2.751, 11.172], [-5.487, 0.5, 11.172], [-7.076, -1.751, 11.172], [-3.466, 7.503, 11.172], [-5.054, 5.252, 11.172], [-6.642, 3.001, 11.172], [-8.231, 0.75, 11.172], [-1.444, -0.667, 9.051], [-2.599, 1.834, 9.051], [-4.188, -0.417, 9.051], [-5.776, -2.668, 9.051], [-7.364, -4.919, 9.051], [-3.754, 4.335, 9.051], [-5.343, 2.084, 9.051], [-6.931, -0.167, 9.051], [-1.011, 4.085, 9.051], [-4.91, 6.836, 9.051], [-6.498, 4.585, 9.051], [-8.086, 2.334, 9.051], [-2.166, 6.586, 9.051], [0.0, 0.0, 7.039], [-1.155, 2.501, 7.039], [-2.744, 0.25, 7.039], [-4.332, -2.001, 7.039], [-5.92, -4.252, 7.039], [-2.31, 5.002, 7.039], [-3.899, 2.751, 7.039], [-5.487, 0.5, 7.039], [-7.076, -1.751, 7.039], [-3.466, 7.503, 7.039], [-5.054, 5.252, 7.039], [-6.642, 3.001, 7.039], [-8.231, 0.75, 7.039]]}}, {"contact_thickness": "6 planes", "contact_strains": [0.0218, 0.0218], "area_A2": 85.45, "weight": 0.5, "values": {"electron_barrier_eV": 0.251, "hole_barrier_eV": 0.885, "work_function_of_slab_underside_eV": 5.09, "vacuum_level_change_on_adding_sheet_eV": -0.241, "rigid_work_of_separation_J_per_m2": 1.372, "spacing_between_outer_planes_A": 2.35}, "largest_force_eV_per_A": 0.012, "structure_from_learned_potential": {"cell_A": [[-1.877, 9.754, 0.0], [-7.509, -6.503, 0.0], [0.0, 0.0, 29.992]], "symbols": ["Hf", "Se", "Se", "Hf", "Se", "Se", "Hf", "Se", "Se", "Hf", "Se", "Se", "Hf", "Se", "Se", "Hf", "Se", "Se", "Hf", "Se", "Se", "Ru", "Ru", "Ru", "Ru", "Ru", "Ru", "Ru", "Ru", "Ru", "Ru", "Ru", "Ru", "Ru", "Ru", "Ru", "Ru", "Ru", "Ru", "Ru", "Ru", "Ru", "Ru", "Ru", "Ru", "Ru", "Ru", "Ru", "Ru", "Ru", "Ru", "Ru", "Ru", "Ru", "Ru", "Ru", "Ru", "Ru", "Ru", "Ru", "Ru", "Ru", "Ru", "Ru", "Ru", "Ru", "Ru", "Ru", "Ru", "Ru", "Ru", "Ru", "Ru", "Ru", "Ru", "Ru", "Ru", "Ru", "Ru", "Ru", "Ru", "Ru", "Ru", "Ru", "Ru", "Ru", "Ru", "Ru", "Ru", "Ru", "Ru", "Ru", "Ru", "Ru", "Ru", "Ru", "Ru", "Ru", "Ru"], "positions_A": [[-9.679, 0.102, 21.641], [-9.663, 2.37, 22.982], [-7.874, 1.107, 19.902], [-11.595, 3.37, 21.404], [-11.52, 5.54, 22.923], [-9.754, 4.426, 19.719], [-7.811, 3.38, 21.315], [-7.8, 5.517, 22.889], [-5.868, 4.394, 19.728], [-9.65, 6.605, 21.334], [-9.597, 8.719, 22.989], [-7.779, 7.759, 19.728], [-4.039, 3.311, 21.408], [-4.133, 5.48, 22.992], [-2.197, 4.537, 19.91], [-5.938, 6.592, 21.34], [-5.923, 8.741, 22.926], [-3.948, 7.663, 19.905], [-7.765, 9.885, 21.404], [-7.837, 12.048, 22.916], [-5.924, 10.941, 19.689], [0.006, 0.014, 17.448], [-1.129, 2.496, 17.454], [-2.747, 0.246, 17.447], [-4.345, -2.02, 17.454], [-5.917, -4.254, 17.408], [-2.299, 4.976, 17.465], [-3.892, 2.746, 17.448], [-5.485, 0.507, 17.447], [-7.061, -1.76, 17.449], [-3.491, 7.511, 17.465], [-5.066, 5.245, 17.447], [-6.649, 3.024, 17.453], [-8.21, 0.772, 17.465], [-1.444, -0.667, 15.423], [-2.599, 1.834, 15.423], [-4.188, -0.417, 15.423], [-5.776, -2.668, 15.423], [-7.364, -4.919, 15.423], [-3.754, 4.335, 15.423], [-5.343, 2.084, 15.423], [-6.931, -0.167, 15.423], [-1.011, 4.085, 15.423], [-4.91, 6.836, 15.423], [-6.498, 4.585, 15.423], [-8.086, 2.334, 15.423], [-2.166, 6.586, 15.423], [0.0, 0.0, 13.274], [-1.155, 2.501, 13.274], [-2.744, 0.25, 13.274], [-4.332, -2.001, 13.274], [-5.92, -4.252, 13.274], [-2.31, 5.002, 13.274], [-3.899, 2.751, 13.274], [-5.487, 0.5, 13.274], [-7.076, -1.751, 13.274], [-3.466, 7.503, 13.274], [-5.054, 5.252, 13.274], [-6.642, 3.001, 13.274], [-8.231, 0.75, 13.274], [-1.444, -0.667, 11.175], [-2.599, 1.834, 11.175], [-4.188, -0.417, 11.175], [-5.776, -2.668, 11.175], [-7.364, -4.919, 11.175], [-3.754, 4.335, 11.175], [-5.343, 2.084, 11.175], [-6.931, -0.167, 11.175], [-1.011, 4.085, 11.175], [-4.91, 6.836, 11.175], [-6.498, 4.585, 11.175], [-8.086, 2.334, 11.175], [-2.166, 6.586, 11.175], [0.0, 0.0, 9.033], [-1.155, 2.501, 9.033], [-2.744, 0.25, 9.033], [-4.332, -2.001, 9.033], [-5.92, -4.252, 9.033], [-2.31, 5.002, 9.033], [-3.899, 2.751, 9.033], [-5.487, 0.5, 9.033], [-7.076, -1.751, 9.033], [-3.466, 7.503, 9.033], [-5.054, 5.252, 9.033], [-6.642, 3.001, 9.033], [-8.231, 0.75, 9.033], [-1.444, -0.667, 7.0], [-2.599, 1.834, 7.0], [-4.188, -0.417, 7.0], [-5.776, -2.668, 7.0], [-7.364, -4.919, 7.0], [-3.754, 4.335, 7.0], [-5.343, 2.084, 7.0], [-6.931, -0.167, 7.0], [-1.011, 4.085, 7.0], [-4.91, 6.836, 7.0], [-6.498, 4.585, 7.0], [-8.086, 2.334, 7.0], [-2.166, 6.586, 7.0]]}, "structure_after_dft": {"cell_A": [[-1.877, 9.754, 0.0], [-7.509, -6.503, 0.0], [0.0, 0.0, 29.992]], "symbols": ["Hf", "Se", "Se", "Hf", "Se", "Se", "Hf", "Se", "Se", "Hf", "Se", "Se", "Hf", "Se", "Se", "Hf", "Se", "Se", "Hf", "Se", "Se", "Ru", "Ru", "Ru", "Ru", "Ru", "Ru", "Ru", "Ru", "Ru", "Ru", "Ru", "Ru", "Ru", "Ru", "Ru", "Ru", "Ru", "Ru", "Ru", "Ru", "Ru", "Ru", "Ru", "Ru", "Ru", "Ru", "Ru", "Ru", "Ru", "Ru", "Ru", "Ru", "Ru", "Ru", "Ru", "Ru", "Ru", "Ru", "Ru", "Ru", "Ru", "Ru", "Ru", "Ru", "Ru", "Ru", "Ru", "Ru", "Ru", "Ru", "Ru", "Ru", "Ru", "Ru", "Ru", "Ru", "Ru", "Ru", "Ru", "Ru", "Ru", "Ru", "Ru", "Ru", "Ru", "Ru", "Ru", "Ru", "Ru", "Ru", "Ru", "Ru", "Ru", "Ru", "Ru", "Ru", "Ru", "Ru"], "positions_A": [[-9.678, 0.1, 21.589], [-9.654, 2.363, 22.938], [-7.866, 1.096, 19.861], [-11.592, 3.341, 21.398], [-11.499, 5.534, 22.883], [-9.782, 4.411, 19.678], [-7.813, 3.374, 21.259], [-7.801, 5.515, 22.824], [-5.847, 4.362, 19.684], [-9.65, 6.602, 21.267], [-9.607, 8.704, 22.941], [-7.769, 7.786, 19.684], [-4.018, 3.322, 21.4], [-4.137, 5.49, 22.943], [-2.208, 4.536, 19.865], [-5.938, 6.581, 21.273], [-5.936, 8.716, 22.884], [-3.942, 7.668, 19.862], [-7.789, 9.891, 21.399], [-7.844, 12.062, 22.88], [-5.923, 10.937, 19.675], [0.009, 0.027, 17.405], [-1.116, 2.495, 17.412], [-2.747, 0.253, 17.414], [-4.357, -2.033, 17.413], [-5.92, -4.253, 17.373], [-2.302, 4.985, 17.415], [-3.899, 2.746, 17.414], [-5.483, 0.503, 17.414], [-7.057, -1.771, 17.405], [-3.485, 7.505, 17.415], [-5.081, 5.246, 17.404], [-6.659, 3.039, 17.413], [-8.22, 0.767, 17.414], [-1.444, -0.667, 15.403], [-2.599, 1.834, 15.403], [-4.188, -0.417, 15.403], [-5.776, -2.668, 15.403], [-7.364, -4.919, 15.403], [-3.754, 4.335, 15.403], [-5.343, 2.084, 15.403], [-6.931, -0.167, 15.403], [-1.011, 4.085, 15.403], [-4.91, 6.836, 15.403], [-6.498, 4.585, 15.403], [-8.086, 2.334, 15.403], [-2.166, 6.586, 15.403], [0.0, 0.0, 13.291], [-1.155, 2.501, 13.291], [-2.744, 0.25, 13.291], [-4.332, -2.001, 13.291], [-5.92, -4.252, 13.291], [-2.31, 5.002, 13.291], [-3.899, 2.751, 13.291], [-5.487, 0.5, 13.291], [-7.076, -1.751, 13.291], [-3.466, 7.503, 13.291], [-5.054, 5.252, 13.291], [-6.642, 3.001, 13.291], [-8.231, 0.75, 13.291], [-1.444, -0.667, 11.167], [-2.599, 1.834, 11.167], [-4.188, -0.417, 11.167], [-5.776, -2.668, 11.167], [-7.364, -4.919, 11.167], [-3.754, 4.335, 11.167], [-5.343, 2.084, 11.167], [-6.931, -0.167, 11.167], [-1.011, 4.085, 11.167], [-4.91, 6.836, 11.167], [-6.498, 4.585, 11.167], [-8.086, 2.334, 11.167], [-2.166, 6.586, 11.167], [0.0, 0.0, 9.063], [-1.155, 2.501, 9.063], [-2.744, 0.25, 9.063], [-4.332, -2.001, 9.063], [-5.92, -4.252, 9.063], [-2.31, 5.002, 9.063], [-3.899, 2.751, 9.063], [-5.487, 0.5, 9.063], [-7.076, -1.751, 9.063], [-3.466, 7.503, 9.063], [-5.054, 5.252, 9.063], [-6.642, 3.001, 9.063], [-8.231, 0.75, 9.063], [-1.444, -0.667, 7.051], [-2.599, 1.834, 7.051], [-4.188, -0.417, 7.051], [-5.776, -2.668, 7.051], [-7.364, -4.919, 7.051], [-3.754, 4.335, 7.051], [-5.343, 2.084, 7.051], [-6.931, -0.167, 7.051], [-1.011, 4.085, 7.051], [-4.91, 6.836, 7.051], [-6.498, 4.585, 7.051], [-8.086, 2.334, 7.051], [-2.166, 6.586, 7.051]]}}], "notes_on_the_results": {"notes": ["in the slab's own method the sheet's conduction edge lies at +0.10 eV from the Fermi level, so with 0.1 eV of smearing electrons enter that band and hold the Fermi level there; the electron barrier uses HSE06's edge with its spin–orbit shift, which lies at +0.17 eV from that one", "the sheet is chemically bound, by over 1 J/m², so mixed states may lie in its gap, and the barriers only say where the free sheet's edges would lie"]}, "run_times": ["starting structure from the learned potential PET-MAD, 2 runs (86 to 99 atoms): 57 to 73 s each on 16 vCPUs (AMD EPYC).", "r²SCAN+rVV10 relaxation in our DFT code (86 atoms): 699 s on 16 vCPUs (Intel Xeon).", "r²SCAN+rVV10 single point in our DFT code, 2 runs (86 to 99 atoms): 130 to 286 s each on 60 vCPUs (AMD EPYC, Intel Xeon).", "r²SCAN+rVV10 single points on the whole and its two parts in our DFT code (86 atoms): 216 s on 16 vCPUs (Intel Xeon).", "r²SCAN+rVV10 relaxation in our DFT code (99 atoms): 311 s on 60 vCPUs (AMD EPYC).", "r²SCAN+rVV10 single points on the whole and its two parts in our DFT code (99 atoms): 175 s on 60 vCPUs (Intel Xeon)."]}